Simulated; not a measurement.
{"formula": "CsAgBiBr6", "space_group": "C2", "property": "band gap", "method": {"name": "HSE06, without phonons or spin–orbit coupling, but for the values that name the coupling", "program": "dft", "known_error": "We have no test on such magnets, and in our tests on 44 magnetic insulators of 3d metals HSE06 missed the measured gap by 0.7 eV on average."}, "notes": ["Whether the gap is direct is judged in the zone of the magnetic cell, which is twice as large as the crystal's primitive cell and folds its bands.", "That is with the moments along c, and is only an estimate, since a magnet's band edges may be other states in the two methods.", "The remaining notes are on the crystal's structure and ground state.", "r²SCAN+rVV10 can choose the wrong magnetic order, or give one to a crystal that really has none."], "structure": {"cell": {"a": 7.554, "b": 12.047, "c": 7.843, "beta": 94.76}, "sites": [["Cs", "2a", 0, 0, 0], ["Ag", "2b", 0, 0.3124, 0.5], ["Bi", "2b", 0, 0.657, 0.5], ["Br", "4c", 0.1185, 0.465, 0.7141], ["Br", "4c", 0.1866, 0.793, 0.7373], ["Br", "4c", 0.1828, 0.1625, 0.682]], "relaxed_in": "r²SCAN+rVV10", "starting_structure": "a calculated one from the Alexandria database"}, "values": {"band_gap_eV": 1.22, "gap_type": "indirect", "least_direct_gap_eV": 1.32, "band_gap_with_spin_orbit_eV": 1.17, "sizes_of_the_largest_moments_within_atomic_spheres_μB": {"Ag": 0.34, "Br": 0.13}}, "ground_state": {"method": "r²SCAN+rVV10", "program": "dft", "energy_above_hull_meV_per_atom": 82, "band_gap_eV": 0.49, "band_gap_with_spin_orbit_eV": 0.44, "magnetic_order": "antiferromagnetic"}, "notes_on_the_results": {"notes": ["The gap with spin–orbit coupling is HSE06's, less the 0.05 eV that the coupling takes from the gap in r²SCAN+rVV10 on this structure.", "The coupling changes the ground state's gap by at most a third, and on average narrows its direct gaps by under a third of the least one, so the bands are taken not to be inverted by it."]}, "run_times": {"this_property": ["HSE06 single point with band energies (18 atoms, 12 k-points, bands at 4 k-points, spin-polarised): 65 s on 32 vCPUs (Intel Xeon)."]}}